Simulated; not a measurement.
{"formula": "Rb2Al2SnSi", "space_group": "P4mm", "property": "Bader charges", "method": {"name": "r²SCAN, with Bader's analysis of the density", "program": "our DFT code", "known_error": "In our tests on over 100 crystals, our DFT code's and VASP's mean charges of an element differed by 0.01 e in the median, and by about 0.3 e at most, in perchlorates, where our DFT code's match a calculation with all the electrons."}, "notes": ["A Bader charge is not an oxidation state: in a salt it's usually smaller, and in an alloy it also counts how the atoms share the space.", "Our own script averages the atoms' charges, and gives any maximum of the density on a bond between two like atoms of a non-metal or metalloid to those atoms.", "Electrons between the atoms, as in an electride, count as an atom's unless the density has a maximum there.", "The values leave out spin–orbit coupling."], "structure": {"cell": {"a": 4.456, "c": 8.925}, "sites": [["Rb", "1a", 0, 0, 0], ["Rb", "1b", 0.5, 0.5, 0.3041], ["Al", "2c", 0.5, 0, 0.6703], ["Sn", "1a", 0, 0, 0.48], ["Si", "1b", 0.5, 0.5, 0.8286]], "relaxed_in": "r²SCAN", "starting_structure": "a calculated one from the Open Quantum Materials Database"}, "values": {"mean_charges_e": {"Rb": 0.69, "Al": 1.28, "Sn": -1.73, "Si": -2.21}, "mean_basin_volumes_Å3": {"Rb": 31.2, "Al": 13.2, "Sn": 45.8, "Si": 42.7}}, "ground_state": {"method": "r²SCAN", "program": "our DFT code", "energy_above_hull_meV_per_atom": 46, "magnetic_order": "none"}, "run_times": {"this_property": ["Our DFT code, r²SCAN single point with Bader charges (6 atoms, 486 k-points): 22 s on 4 vCPUs (Intel Xeon)."]}}